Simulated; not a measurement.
{"formula": "IrPTe", "space_group": "Pbca", "property": "point defect", "of": {"defect": "S on P's site"}, "method": {"name": "HSE06 supercell at one k-point, with the atoms held where r²SCAN left them after a search in PBEsol, and corrected for its size", "program": "VASP 6.6.1, with our DFT code for the band gap and the permittivities, and pydefect 0.10.1 for the correction"}, "notes": ["Charges from +1 to −1 were calculated, in a supercell of 96 atoms whose images lie 12.2 Å apart. There, at one mean-value k-point, away from Γ, VASP relaxed eleven defect structures with PBEsol, and then, with r²SCAN, the best at each charge that the defect held. A relaxation stops, often at its first step in the second functional, once it is predicted to gain under 4 meV more in the first or 8 meV in the second, and that gain is counted. One that runs out of steps may have up to 50 meV left. The size correction (after Kumagai and Oba) uses a static permittivity of 20 to 24 by axis.", "VASP then ran HSE06 on three of the defect's structures and on the perfect cell, with the atoms held. Those are the states that were stable in r²SCAN or might become so, and the hybrid hasn't tested any other charge. The valence-band top is the perfect cell's highest level, moved by r²SCAN's step from its k-point to the true top, and the gap of 1.5 eV is HSE06's by our DFT code. These values leave out spin–orbit coupling, which hardly changes the ground state's gap.", "Only the nearest neighbours are listed, so longer bonds may be left out.", "The remaining notes are on the crystal's structure and ground state.", "A real form can lie above another if it is made at high pressure or temperature. DFT can also misrank two forms, as r²SCAN puts rutile above anatase, and hcp Co above bcc."], "caution": "Some of these results are doubtful; see the notes after them.", "values": {"host_band_gap_eV": 1.53, "stable_charges": [1, 0, -1], "transition_levels": [{"charges": "+1/0", "above_valence_band_eV": 1.25, "below_conduction_band_eV": 0.28}, {"charges": "0/-1", "above_valence_band_eV": 1.53, "below_conduction_band_eV": 0.0}]}, "structure": {"cell": {"a": 6.069, "b": 6.089, "c": 12.305}, "sites": [["Ir", "8c", 0.0209, 0.174, 0.1418], ["P", "8c", 0.123, 0.5455, 0.1898], ["Te", "8c", 0.1197, 0.2112, 0.9271]], "relaxed_in": "r²SCAN", "starting_structure": "a calculated one from the Materials Project"}, "ground_state": {"method": "r²SCAN", "program": "our DFT code", "energy_above_hull_meV_per_atom": 36, "magnetic_order": "none"}, "notes_on_the_results": {"notes": ["As the Fermi level rises through the gap, the defect's charge goes from +1 to 0, then −1. (+1/0) lies 1.25 eV above the valence-band top and 0.28 eV below the conduction-band bottom. (0/−1) lies 1.53 eV above the valence-band top and 0.00 eV below the conduction-band bottom.", "Counting from the valence-band top, the study from r²SCAN's energies, in the same gap, has (+1/0) at 1.28 eV.", "At a charge of +1, it has 3 Ir at 2.40 to 2.48 Å and 1 Te at 2.54 Å, where P had 3 Ir at 2.37 to 2.42 Å and 1 Te at 2.54 Å. At a charge of 0, with one unpaired electron and 58% of the atoms' spin on one Te and one S, it has 3 Ir at 2.40 to 2.45 Å and 1 Te at 2.72 Å, where P had 3 Ir at 2.37 to 2.42 Å and 1 Te at 2.54 Å. At a charge of −1, it has 3 Ir at 2.41 Å and 1 Te at 2.89 Å, where P had 3 Ir at 2.37 to 2.42 Å and 1 Te at 2.54 Å, and lies 0.3 Å off the site.", "At a charge of −1 the extra electrons spread widely from each of the search's usual starting structures that settled in PBEsol, whose conduction band lies too low. So four distorted starting structures were relaxed again at a k-point where that band lies 0.33 eV higher. The lowest structure that kept those electrons localised was relaxed in r²SCAN at the usual k-point, and kept them there too.", "The level (0/−1) lies so near the conduction-band bottom that the charge −1 may not be stable.", "The remaining notes are on the crystal's structure and ground state.", "Another structure of this formula, one built by analogy with a form of IrAsTe, in space group P2_13, lies 28 meV per atom below the crystal.", "Without spin–orbit coupling, a narrow gap in r²SCAN of a compound of Sb, Te, Hg or Tl can be too wide as well as too narrow."], "on_the_method": {"known_error": "Twenty donors' levels were 0.13 eV from measured ones on average, but the eight deeper than 0.1 eV were 0.3 off and the worst 1.2."}}, "run_times": {"this_property": ["Our DFT code, r²SCAN single point (24 atoms, 24 k-points): 15 s on 4 vCPUs (AMD EPYC).", "Our DFT code, HSE06 single point with band energies (24 atoms, 75 k-points, bands at 4 k-points): 6.2 min on 32 vCPUs (AMD EPYC).", "Our DFT code, r²SCAN single point with band energies (24 atoms, 75 k-points, bands at 4 k-points): 10 s on 16 vCPUs (AMD EPYC).", "Our DFT code, r²SCAN DFPT Γ-point phonons, permittivity and Born charges with their ground state (24 atoms, 48 k-points, further k-points of its own for the field's response): 3.3 min on 16 vCPUs (AMD EPYC).", "pydefect, finite-size charge corrections, 13 runs: 2 to 3 s each on 4 vCPUs, summing to 29 s.", "Its runs, timed or not, include those on the perfect crystal, and the semilocal search for the defect's structures."]}}